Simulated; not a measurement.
{"formula": "GaNb2Te4", "space_group": "C2/m", "property": "optical response and colour of a metal", "method": {"name": "r²SCAN+rVV10", "program": "dft", "known_error": "In our tests on 21 metals, its reflectance near 633 nm missed the measured one by 4 percentage points in the median, but by 19 to 28 in copper, TiN and AuAl₂, and in an earlier test by 38 in VN."}, "notes": ["The spectrum is that of independent particles, without local fields or spin–orbit coupling. The free electrons' damping isn't calculated, but taken as 0.1 eV. The transitions between bands are smeared by 0.1 eV, and their lifetimes, which would smooth peaks and dips, are left out.", "A reflectance is a flat surface's at normal incidence, and the colour is that of its mirror reflection in daylight. They and ε are means over polarisations. The film is free-standing and has that mean ε, and the sunlight is AM1.5G. The sphere is far smaller than the wavelength, and a value for a range is a mean over photon energy.", "The lowest plasmon is taken as the first energy at which ε₁ rises through zero with an ε₂ under 2, or under 5 if that zero is sharp. The strongest peak of energy loss can lie far higher. Over 8 eV ε₁ often grazes zero, so the plasmon can be many eV wide, and another zero could have counted. Its energy hasn't been tested against measurement."], "structure": {"cell": {"a": 15.955, "b": 3.619, "c": 6.675, "beta": 108}, "sites": [["Ga", "2a", 0, 0, 0], ["Nb", "4i", 0.2568, 0, 0.3239], ["Te", "4i", 0.1126, 0, 0.4693], ["Te", "4i", 0.3456, 0, 0.9978]], "relaxed_in": "r²SCAN+rVV10", "starting_structure": "a calculated one from the Alexandria database"}, "values": {"unscreened_plasma_energy_of_free_electrons_eV": 2.35, "least_unscreened_plasma_energy_over_polarisations_eV": 1.59, "polarisation_of_plasmon_and_onset": "in the direction in which the crystal conducts best", "lowest_plasmon_eV": 17.88, "interband_onset_eV": null, "reflectance_percent": {"450 nm": 43, "550 nm": 42, "633 nm": 40, "650 nm": 39}, "permittivity_at_633_nm": {"ε1": 13, "ε2": 9.6}, "interband_ε2": {"0.5 eV": 35, "0.75 eV": 18, "1 eV": 11, "1.25 eV": 9.9, "1.5 eV": 7.0, "2 eV": 10, "3 eV": 16, "5 eV": 12}, "colour_CIELAB": {"L*": 70, "a*": -1, "b*": -2, "C*": 2}, "sunlight_absorbed_by_an_opaque_piece_percent": 57, "daylight_through_a_10_nm_film_percent": 31, "width_of_hyperbolic_range_eV": 0.0, "absorption_of_a_small_sphere_in_water_um2_per_um3": {"400 to 700 nm": 9.1, "700 to 1350 nm": 5.7}, "mean_interband_ε2_from_800_to_2500_nm": 14}, "ground_state": {"method": "r²SCAN+rVV10", "program": "dft", "energy_above_hull_meV_per_atom": 118, "magnetic_order": "none"}, "notes_on_the_results": {"notes": ["The free electrons' plasma energy is 2.35 eV (3.3 along b, 1.8 nearly perpendicular to the ab plane and 1.6 at 4° from a). The plasmon is given for light polarised in the direction in which the crystal conducts best. That polarisation's ε₁ first rises through zero at 1.44 eV, but with an ε₂ of 9.4 that is too damped to count as a plasmon. The lowest zero that is sharp, or has little loss, is the plasmon at 17.88 eV.", "Up to 8 eV, the mean ε₂ of the transitions between bands has a local peak of 16 at 3.0 eV. For light polarised in the direction in which the crystal conducts best, the ε₂ of the transitions between bands is already over 1 at 0.3 eV, the lowest energy that is looked at, so no onset is given. A clear window, in which it stays under 1 just above the plasmon, is looked for only where the plasmon lies under 5 eV.", "At 633 nm, depending on the polarisation, the reflectance runs from 37 to 43%, a contrast of 6 points.", "Between 0.5 and 5 eV, a small sphere of it in water absorbs with its most prominent peak at 1.44 eV, where its cross-section for each volume is 7.2 μm² per μm³ and ε is −0.06 + 9.4i for the polarisation that absorbs most. By 5 eV that cross-section has risen further, to 44. The sphere's plasmon needs ε₁ near −3.5 and a small ε₂.", "From 0.3 eV, the lowest energy that is looked at, to 1.44 eV, ε₁ is negative for one polarisation and positive for another, and that is the widest of several such stretches. But to count as hyperbolic it has to be larger in size than ε₂ in both, and no such range is 0.05 eV wide. Within that stretch it comes nearest at 0.84 eV, where ε is −20 + 25i along b and 8.7 + 9.3i at 12° from c.", "The remaining notes are on the crystal's structure and ground state.", "The crystal lies 118 meV per atom above another structure of this formula, one built by analogy with a form of GeNb₂Te₄, in space group P2_1/c."]}, "run_times": {"this_property": ["r²SCAN+rVV10 single point with independent-particle optics (7 atoms, 405 k-points, 113 bands, k·p interpolation between the k-points): 60 s on 16 vCPUs (Intel Xeon)."]}}